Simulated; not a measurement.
{"formula": "Ru2TiSn", "space_group": "Fm-3m", "property": "point defect", "of": {"defect": "interstitial H"}, "method": {"name": "r²SCAN supercell at one k-point, searched from several starting structures in PBEsol, corrected for its size, and set against HSE06's band edges", "program": "VASP 6.6.1, with our DFT code for the band edges and the permittivity, and pydefect 0.10.1 for the correction"}, "notes": ["Charges from +1 to −1 were calculated, in a supercell of 52 atoms whose images lie 9.9 Å apart. There, at one mean-value k-point, away from Γ, VASP relaxed eleven defect structures with PBEsol, and then, with r²SCAN, the best at each charge that the defect held. A relaxation stops, often at its first step in the second functional, once it is predicted to gain under 4 meV more in the first or 8 meV in the second, and that gain is counted. One that runs out of steps may have up to 50 meV left. The size correction (after Kumagai and Oba) uses a static permittivity of 58, from our DFT code's perturbation theory with r²SCAN. That functional gives this crystal a direct gap of only 0.23 eV, so the permittivity is a rough one, from a coarse k-mesh that avoids the points of high symmetry.", "This method has missed carriers that trap themselves on low-spin Co in its oxides, so it may miss one on Ru here, and a level near a band edge may in truth be deeper.", "H₂ is taken as no richer than at 1000 K and 1 bar, and all else is at 0 K.", "The remaining notes are on the crystal's structure and ground state.", "In an intermetallic compound, boride, carbide or silicide of a transition metal, the gap in r²SCAN can be too wide as well as too narrow."], "caution": "Some of these results are doubtful; see the notes after them.", "values": {"host_band_gap_eV": 0.67, "stable_charges": [1, 0], "transition_levels": [{"charges": "+1/0", "above_valence_band_eV": 0.58, "below_conduction_band_eV": 0.09, "kind": "probably a shallow donor"}], "formation_energy_with_fermi_level_at_valence_band_top_eV": {"+1": 1.73, "0": 2.31}, "formation_energy_with_fermi_level_in_mid_gap_eV": 2.06, "growth_for_these_energies": {"favours_the_defect": "most", "chemical_potentials_from_elements_at_0_K_eV": {"H": -0.71}, "in_equilibrium_with": ["H₂ gas at 1000 K and 1 bar"]}, "unpaired_electrons": {"+1": 0, "0": 1}}, "structure": {"cell": {"a": 6.252}, "sites": [["Ru", "8c", 0.25, 0.25, 0.25], ["Ti", "4a", 0, 0, 0], ["Sn", "4b", 0.5, 0.5, 0.5]], "relaxed_in": "r²SCAN", "starting_structure": "a calculated one from the Materials Cloud three-dimensional crystals database, as copied in the data set Massive Atomic Diversity"}, "ground_state": {"method": "r²SCAN", "program": "our DFT code", "energy_above_hull_meV_per_atom": 0, "magnetic_order": "none"}, "notes_on_the_results": {"notes": ["Aligned by the mean electrostatic potential, HSE06's valence-band top lies 0.22 eV below r²SCAN's, and its conduction-band bottom 0.29 eV above r²SCAN's, whose gap is 0.16 eV with the supercell's settings. These values leave out spin–orbit coupling, which hardly changes the ground state's gap. Unless it is said below, a deep level stays put while those edges move, so its depth changes by that edge's shift.", "At a charge of 0 the electron has a wide orbital made of the band's own states, so that electron's energy is counted from the conduction-band bottom, and moves with it from r²SCAN to HSE06.", "At a charge of +1, it has 2 Ru at 1.67 Å and 1 Ti at 1.91 Å. At a charge of 0, with one unpaired electron and 49% of the atoms' spin on two Ru, it has 2 Ru at 1.66 to 1.70 Å and 1 Ti at 2.01 Å.", "With the Fermi level at the valence-band top, the formation energy is 3.03 eV at a charge of −1. By these runs that charge is never stable, and in a larger cell the defect may not keep it.", "The level (+1/0) is probably shallow, since nearly all of its depth is the correction for the cell's size. Only its likeliest places were calculated, so a lower one may have been missed. Only the nearest neighbours are listed, so longer bonds may be left out."], "on_the_method": {"known_error": "This sort of defect wasn't checked systematically, but donors' levels deeper than 0.1 eV were 0.4 eV from measured ones on average, and anion vacancies' 0.6 eV; formation energies were 0.5 eV off for Schottky and Frenkel pairs, nearly all in halides, and a like calculation of neutral oxygen vacancies was 0.8 eV off."}}, "run_times": {"this_property": ["Our DFT code, r²SCAN single point (4 atoms, 5×5×5 k-mesh): 4 s on 4 vCPUs (Intel Xeon Platinum 8259CL).", "Our DFT code, HSE06 single point (4 atoms, 6×6×6 k-mesh): 9 s on 16 vCPUs (AMD EPYC).", "Our DFT code, HSE06 single point with band energies (4 atoms, 6×6×6 k-mesh, bands at 2 k-points): 22 s on 16 vCPUs (AMD EPYC).", "Our DFT code, r²SCAN single point with band energies (4 atoms, 7×7×7 k-mesh, bands at 4 k-points): 4 s on 4 vCPUs (AMD EPYC).", "Our DFT code, r²SCAN DFPT permittivity and Born charges with their ground state (4 atoms, 5×5×5 k-mesh): 42 s on 4 vCPUs (AMD EPYC).", "Our DFT code, r²SCAN DFPT Γ-point phonons with their ground state (4 atoms, 5×5×5 k-mesh): 69 s on 4 vCPUs (AMD EPYC).", "pydefect, finite-size charge corrections, 11 runs: 2 to 3 s each on 4 vCPUs (AMD EPYC), summing to 26 s.", "Its runs, timed or not, include those on the perfect crystal, and any on an element, but not those behind its hull of competing phases."]}}